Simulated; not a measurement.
{"formula": "MgGa2Te4", "space_group": "P-42m", "property": "phonon spectrum", "method": {"name": "harmonic phonons by finite displacements in r²SCAN+rVV10", "program": "The DFT code for the forces and phonopy 4.13 for the interpolation, with our own scripts for the force constants and sums", "known_error": "In our tests of r²SCAN on insulators without moments, the highest optical frequency at Γ, without any longitudinal shift, was typically 1.3% from the measured one (91 crystals) and the entropy at 298 K 1.2% (62), with nine in ten within about 6 and 4%, but one soft polar mode was 30% too low."}, "notes": ["The force constants are from frozen waves at 6 distinct wavevectors, on a superlattice that is at least 11 Å across.", "The LO–TO splitting is from Born charges and ε∞ found by perturbation theory with r²SCAN.", "The optical frequencies at Γ are without the shift of the longitudinal modes.", "The sums over the modes are given whether or not the crystal survives to each temperature, and leave out anharmonicity and thermal expansion.", "An instability between the calculated wavevectors could be missed, as could a weak one to a uniform strain.", "The Debye temperature is that of a Debye spectrum with the same mean frequency, and can lie far from the usual one, which rests on the sound waves.", "The dispersion's lines are in the reciprocal axes of the conventional cell, and run from Γ up to the wave that doubles the primitive cell. A point with * is interpolated, which is least sure for the lowest branches, and can make a real mode imaginary. At ζ = 0 the longitudinal modes have their shift for that direction.", "The values leave out spin–orbit coupling.", "The remaining notes are on the crystal's structure and ground state.", "Without spin–orbit coupling, a narrow gap in r²SCAN+rVV10 of a compound of Sb, Te, Hg or Tl can be too wide as well as too narrow.", "With spin–orbit coupling a gap in r²SCAN+rVV10 is usually too narrow, so it needn't be nearer the real one than the gap without."], "caution": "The crystal's structure or ground state is in some doubt; see the notes after the results.", "values": {"has_imaginary_modes": false, "highest_frequency_cm-1": 285, "optical_frequencies_at_gamma_cm-1": [56, 56, 56, 74, 74, 77, 115, 136, 146, 172, 172, 186, 202, 202, 224, 255, 276, 276], "highest_longitudinal_frequency_at_gamma_cm-1": 285, "frequencies_at_zone_boundary_cm-1": {"A": [23, 34, 34, 45, 46, 46, 58, 60, 110, 135, 135, 140, 169, 185, 194, 210, 210, 211, 252, 276, 276], "M": [31, 46, 46, 52, 60, 60, 67, 95, 99, 115, 127, 127, 167, 184, 192, 200, 213, 213, 252, 268, 268], "Z": [33, 33, 51, 56, 56, 68, 82, 82, 97, 115, 122, 131, 171, 171, 190, 197, 197, 240, 266, 266, 266], "R": [38, 40, 56, 63, 65, 74, 84, 87, 89, 116, 118, 120, 177, 178, 192, 199, 202, 214, 250, 265, 277], "X": [40, 45, 50, 60, 65, 81, 83, 85, 90, 100, 117, 130, 171, 189, 190, 199, 204, 210, 245, 265, 285]}, "dispersion_cm-1": {"(ζ, 0, 0)": {"ζ = 0": [0, 0, 0, 56, 56, 56, 74, 74, 77, 115, 136, 146, 172, 186, 186, 201, 207, 224, 255, 276, 285], "ζ = 1/8*": [12, 16, 22, 56, 58, 59, 73, 76, 79, 113, 134, 144, 172, 186, 187, 201, 207, 222, 253, 274, 285], "ζ = 1/4*": [24, 31, 43, 54, 63, 68, 72, 81, 82, 110, 129, 138, 172, 186, 188, 200, 208, 217, 249, 271, 285], "ζ = 3/8*": [34, 44, 50, 59, 63, 77, 79, 84, 87, 104, 121, 133, 172, 188, 189, 199, 209, 209, 246, 267, 285], "ζ = 1/2": [40, 45, 50, 60, 65, 81, 83, 85, 90, 100, 117, 130, 171, 189, 190, 199, 204, 210, 245, 265, 285]}, "(ζ, ζ, 0)": {"ζ = 0": [0, 0, 0, 56, 56, 56, 74, 74, 77, 115, 136, 146, 172, 186, 186, 201, 207, 224, 255, 276, 285], "ζ = 1/8*": [14, 20, 35, 56, 57, 64, 74, 76, 80, 112, 132, 142, 172, 186, 186, 202, 207, 220, 252, 275, 283], "ζ = 1/4*": [25, 38, 55, 58, 58, 69, 75, 83, 89, 109, 126, 133, 171, 186, 190, 203, 206, 214, 249, 272, 278], "ζ = 3/8*": [32, 50, 51, 57, 58, 62, 68, 93, 96, 111, 126, 128, 168, 185, 193, 202, 208, 212, 250, 269, 271], "ζ = 1/2": [31, 46, 46, 52, 60, 60, 67, 95, 99, 115, 127, 127, 167, 184, 192, 200, 213, 213, 252, 268, 268]}, "(0, 0, ζ)": {"ζ = 0": [0, 0, 0, 56, 56, 56, 74, 74, 79, 115, 136, 146, 172, 172, 186, 201, 201, 240, 266, 276, 276], "ζ = 1/8*": [12, 12, 19, 56, 56, 58, 75, 75, 81, 114, 136, 143, 172, 172, 186, 201, 201, 240, 266, 274, 274], "ζ = 1/4*": [23, 23, 36, 56, 56, 62, 78, 78, 86, 113, 134, 137, 171, 171, 188, 199, 199, 240, 266, 271, 271], "ζ = 3/8*": [30, 30, 47, 56, 56, 66, 81, 81, 93, 112, 128, 131, 171, 171, 189, 198, 198, 240, 266, 267, 267], "ζ = 1/2": [33, 33, 51, 56, 56, 68, 82, 82, 97, 115, 122, 131, 171, 171, 190, 197, 197, 240, 266, 266, 266]}}, "density_of_states": {"bin_width_cm-1": 20, "percent_of_modes": [0, 7, 15, 13, 7, 5, 10, 0, 6, 9, 12, 1, 4, 9, 1]}, "mean_frequency_cm-1": 137, "mean_frequency_by_element_cm-1": {"Mg": 239, "Ga": 157, "Te": 102}, "debye_temperature_of_the_mean_frequency_K": 264, "widest_gap_cm-1": 21, "branch_groups": [{"branches": 12, "range_cm-1": [0, 146], "kinetic_energy_percent": {"Te": 82, "Ga": 15}}, {"branches": 9, "range_cm-1": [167, 285], "kinetic_energy_percent": {"Ga": 47, "Mg": 29, "Te": 24}}], "zero_point_energy_meV_per_atom": 25.6, "vibrational_free_energy_meV_per_atom": {"50 K": 24, "100 K": 18, "200 K": -8, "298 K": -45, "600 K": -202, "1000 K": -469}, "vibrational_entropy_J_per_K_mol_atoms": {"50 K": 7.3, "100 K": 17.2, "200 K": 31.4, "298 K": 40.7, "600 K": 57.7, "1000 K": 70.3}, "isochoric_heat_capacity_J_per_K_mol_atoms": {"50 K": 10.6, "100 K": 17.8, "200 K": 22.6, "298 K": 23.8, "600 K": 24.6, "1000 K": 24.8}, "isochoric_specific_heat_at_298_K_J_per_g_K": 0.247, "mean_on_site_force_constant_N_per_m": {"Mg": 89, "Ga": 119, "Te": 104}, "rms_displacement_along_one_axis_at_298_K_Å": {"Mg": 0.131, "Ga": 0.124, "Te": 0.122}, "rms_displacement_along_one_axis_at_0_K_Å": {"Mg": 0.061, "Ga": 0.047, "Te": 0.042}, "rms_displacement_by_axis_at_298_K_Å": {"Mg": {"c": 0.124, "perpendicular to c": 0.134}, "Ga": {"c": 0.133, "perpendicular to c": 0.119}, "Te": {"c": 0.124, "perpendicular to c": 0.122}}}, "structure": {"cell": {"a": 5.962, "c": 6.263}, "sites": [["Mg", "1a", 0, 0, 0], ["Ga", "2f", 0.5, 0, 0.5], ["Te", "4n", 0.2722, 0.2722, 0.2463]], "relaxed_in": "r²SCAN+rVV10", "starting_structure": "a calculated one from the Alexandria database"}, "ground_state": {"method": "r²SCAN+rVV10", "program": "dft", "energy_above_hull_meV_per_atom": 20, "magnetic_order": "none"}, "notes_on_the_results": {"notes": ["The zone's boundary is listed only where a wave doubles the cell. The softest mode there has 70% of its kinetic energy on Te and 30% on Ga, and moves the atoms mostly perpendicular to c. Ga moves furthest.", "The remaining notes are on the crystal's structure and ground state.", "The crystal lies 20 meV per atom above another structure of this formula, one built by analogy with a form of ZnGa₂Te₄, in space group I-4."]}, "run_times": {"this_property": ["r²SCAN+rVV10 single point, 9 runs (7 atoms, 128 k-points): 22 to 37 s each on 4 vCPUs (Intel Xeon), summing to 5.2 min.", "r²SCAN+rVV10 single point, 23 runs (14 atoms): from 8 s (4×4×4 k-mesh) to 58 s (64 k-points) on 16 vCPUs, summing to 8.7 min.", "r²SCAN DFPT permittivity and Born charges with their ground state (7 atoms, 96 k-points, 448-point k-mesh for the density and further k-points of its own for the field's response): 72 s on 16 vCPUs (Intel Xeon).", "phonopy, phonon spectrum and thermal properties from given force constants (7 atoms): 2 s on 4 vCPUs (AMD EPYC).", "phonopy, phonon density of states from given force constants (7 atoms): 2 s on 4 vCPUs (AMD EPYC).", "phonopy, phonon dispersion from given force constants (7 atoms): 2 s on 4 vCPUs (AMD EPYC).", "Together these used 3.0 vCPU-hours."]}}